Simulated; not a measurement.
{"material": "amorphous Si₀.₆Nb₀.₄O₂.₂ on 4H-SiC", "family": "amorphous insulators on GaN and silicon carbide", "design": {"channel": "4H-SiC", "host": "Si", "guest": "Nb", "share": 0.4, "nitrogen": 0}, "what": "one periodic stack of amorphous Si₀.₆Nb₀.₄O₂.₂ and 4H-SiC(0001), with two interfaces", "formula": "Nb12C120H24O78Si138", "method": "Quenched from the melt with the learned potential PET-MAD, and partly relaxed in r²SCAN with the channel's inner planes held. The barriers use this stack's line-up, HSE06 edges for the channel, and dielectric-dependent PBE0 edges for the vibrating glass. The channel is two mirrored halves, whose backs are capped with hydrogen and face each other across a gap.", "check_against_measurements": {"summary": "Barriers for holes were compared with 18 photoemission values from three groups, mostly of simple oxides on GaN. A change of insulator within one group's values was 0.63 eV off, against 1.03 eV for predicting no change, but among the metal oxides alone it was hardly better than predicting no change. Barriers for electrons failed the same check (1.6 eV off, no better than no change), and oxynitrides, the interface's own dipole and the other properties are unchecked.", "properties": {"barrier for holes": {"bar": "missed, with an error in a change of 0.63 eV, where 0.5 was allowed and predicting no change gives 1.03", "least_change_taken_as_resolved": "0.65 eV"}}, "failed": {"barrier for electrons": "an error in a change of 1.63 eV, against a bar of 0.50 and 1.60 for predicting no change"}}, "known_limit": "Against 12 measured cases on GaN and SiC, ten of this method's conduction edges were within about 0.8 eV, as often high as low. MgO's was about 3 eV too low, and that of an oxide of Al and Ti 1.5 eV too high. So a change in the barrier for electrons between insulators was no better than predicting none.", "caveats": ["By our own rule, a cell is partly crystallised if its cations' strongest Bragg peak is over half a perfect crystal's. Glassy ones have 0.15 to 0.4 of it, and some lie between.", "The hybrid's gaps of these glasses can miss those of real films by about 2 eV either way. Silica's is 9.9 eV against a measured 8.9 (Afanas'ev and Stesmans, 2000), and MgO's barriers on GaN are 2.3 eV for holes and 0.1 for electrons, against a measured 1.2 and 2.8 (Supardan and colleagues, 2019)."], "against_photoemission": "This very pair wasn't compared. In the check's SiO₂ on 4H-SiC, the insulator's conduction edge over the channel's valence edge is 0.13 eV above one group's measured value, and the barrier for holes is 0.88 eV above one group's measured value. This design may miss by another amount.", "quench_ps": 13.8, "partly_crystallised": false, "strongest_bragg_peak_of_the_cations": 0.265, "barriers_ev": {"electrons": 0.911, "holes": 2.618}, "r2scan_gap_at_one_k_point_ev": 2.301, "largest_force_left_ev_angstrom": 0.072, "structure_from_learned_potential": {"lattice_angstrom": [[9.228, 5.328, 0.0], [-9.228, 5.328, 0.0], [0.0, 0.0, 46.65]], "sites_fractional": [["Si", 0.9952, 0.4992, 0.5875], ["Si", 0.1613, 0.836, 0.5882], ["Si", 0.9978, 0.0006, 0.5879], ["Si", 0.1601, 0.3348, 0.5872], ["Si", 0.3269, 0.6688, 0.5887], ["Si", 0.3293, 0.176, 0.5872], ["Si", 0.499, 0.5052, 0.5849], ["Si", 0.662, 0.8357, 0.5864], ["Si", 0.4987, 0.0023, 0.5898], ["Si", 0.6555, 0.3348, 0.5896], ["Si", 0.8293, 0.6735, 0.5859], ["Si", 0.8319, 0.1704, 0.5867], ["C", 0.1618, 0.6685, 0.5747], ["C", 0.3317, 0.0047, 0.576], ["C", 0.1615, 0.1688, 0.574], ["C", 0.3289, 0.5023, 0.5747], ["C", 0.4946, 0.8351, 0.5747], ["C", 0.4969, 0.3371, 0.5729], ["C", 0.6643, 0.6713, 0.5719], ["C", 0.8305, 0.0019, 0.5744], ["C", 0.6629, 0.1703, 0.5755], ["C", 0.8271, 0.5014, 0.576], ["C", 0.9973, 0.8354, 0.5732], ["C", 0.9967, 0.3358, 0.5724], ["Si", 0.1659, 0.6669, 0.5339], ["Si", 0.3333, 0.0008, 0.5344], ["Si", 0.1656, 0.1669, 0.5335], ["Si", 0.3322, 0.5005, 0.5336], ["Si", 0.4987, 0.8336, 0.5339], ["Si", 0.4999, 0.3337, 0.533], ["Si", 0.6666, 0.6676, 0.5324], ["Si", 0.8331, 0.0003, 0.5336], ["Si", 0.6657, 0.1674, 0.5342], ["Si", 0.8319, 0.4997, 0.5341], ["Si", 0.9997, 0.8336, 0.5332], ["Si", 0.9996, 0.3337, 0.5329], ["C", 0.1667, 0.5, 0.5201], ["C", 0.3333, 0.8333, 0.5201], ["C", 0.1667, 1.0, 0.5201], ["C", 0.3333, 0.3333, 0.5201], ["C", 0.5, 0.6667, 0.5201], ["C", 0.5, 0.1667, 0.5201], ["C", 0.6667, 0.5, 0.5201], ["C", 0.8333, 0.8333, 0.5201], ["C", 0.6667, 1.0, 0.5201], ["C", 0.8333, 0.3333, 0.5201], ["C", 0.0, 0.6667, 0.5201], ["C", 0.0, 0.1667, 0.5201], ["Si", 0.1667, 0.5, 0.4795], ["Si", 0.3333, 0.8333, 0.4795], ["Si", 0.1667, 1.0, 0.4795], ["Si", 0.3333, 0.3333, 0.4795], ["Si", 0.5, 0.6667, 0.4795], ["Si", 0.5, 0.1667, 0.4795], ["Si", 0.6667, 0.5, 0.4795], ["Si", 0.8333, 0.8333, 0.4795], ["Si", 0.6667, 1.0, 0.4795], ["Si", 0.8333, 0.3333, 0.4795], ["Si", 0.0, 0.6667, 0.4795], ["Si", 0.0, 0.1667, 0.4795], ["C", 0.1667, 0.6667, 0.466], ["C", 0.3333, 0.0, 0.466], ["C", 0.1667, 0.1667, 0.466], ["C", 0.3333, 0.5, 0.466], ["C", 0.5, 0.8333, 0.466], ["C", 0.5, 0.3333, 0.466], ["C", 0.6667, 0.6667, 0.466], ["C", 0.8333, 0.0, 0.466], ["C", 0.6667, 0.1667, 0.466], ["C", 0.8333, 0.5, 0.466], ["C", 0.0, 0.8333, 0.466], ["C", 0.0, 0.3333, 0.466], ["Si", 0.1667, 0.6667, 0.4255], ["Si", 0.3333, 0.0, 0.4255], ["Si", 0.1667, 0.1667, 0.4255], ["Si", 0.3333, 0.5, 0.4255], ["Si", 0.5, 0.8333, 0.4255], ["Si", 0.5, 0.3333, 0.4255], ["Si", 0.6667, 0.6667, 0.4255], ["Si", 0.8333, 0.0, 0.4255], ["Si", 0.6667, 0.1667, 0.4255], ["Si", 0.8333, 0.5, 0.4255], ["Si", 0.0, 0.8333, 0.4255], ["Si", 0.0, 0.3333, 0.4255], ["C", 1.0, 0.5, 0.4121], ["C", 0.1667, 0.8333, 0.4121], ["C", 0.0, 0.0, 0.4121], ["C", 0.1667, 0.3333, 0.4121], ["C", 0.3333, 0.6667, 0.4121], ["C", 0.3333, 0.1667, 0.4121], ["C", 0.5, 0.5, 0.4121], ["C", 0.6667, 0.8333, 0.4121], ["C", 0.5, 1.0, 0.4121], ["C", 0.6667, 0.3333, 0.4121], ["C", 0.8333, 0.6667, 0.4121], ["C", 0.8333, 0.1667, 0.4121], ["Si", 1.0, 0.5, 0.3716], ["Si", 0.1667, 0.8333, 0.3716], ["Si", 0.0, 0.0, 0.3716], ["Si", 0.1667, 0.3333, 0.3716], ["Si", 0.3333, 0.6667, 0.3716], ["Si", 0.3333, 0.1667, 0.3716], ["Si", 0.5, 0.5, 0.3716], ["Si", 0.6667, 0.8333, 0.3716], ["Si", 0.5, 1.0, 0.3716], ["Si", 0.6667, 0.3333, 0.3716], ["Si", 0.8333, 0.6667, 0.3716], ["Si", 0.8333, 0.1667, 0.3716], ["C", 0.1667, 0.6667, 0.358], ["C", 0.3333, 0.0, 0.358], ["C", 0.1667, 0.1667, 0.358], ["C", 0.3333, 0.5, 0.358], ["C", 0.5, 0.8333, 0.358], ["C", 0.5, 0.3333, 0.358], ["C", 0.6667, 0.6667, 0.358], ["C", 0.8333, 0.0, 0.358], ["C", 0.6667, 0.1667, 0.358], ["C", 0.8333, 0.5, 0.358], ["C", 0.0, 0.8333, 0.358], ["C", 0.0, 0.3333, 0.358], ["H", 0.1667, 0.6667, 0.3351], ["H", 0.3333, 0.0, 0.3351], ["H", 0.1667, 0.1667, 0.3351], ["H", 0.3333, 0.5, 0.3351], ["H", 0.5, 0.8333, 0.3351], ["H", 0.5, 0.3333, 0.3351], ["H", 0.6667, 0.6667, 0.3351], ["H", 0.8333, 0.0, 0.3351], ["H", 0.6667, 0.1667, 0.3351], ["H", 0.8333, 0.5, 0.3351], ["H", 0.0, 0.8333, 0.3351], ["H", 0.0, 0.3333, 0.3351], ["Si", 0.9992, 0.5046, 0.0009], ["Si", 0.1666, 0.8361, 0.0012], ["Si", 0.9964, 0.9983, 0.9999], ["Si", 0.1681, 0.3375, 0.9998], ["Si", 0.3308, 0.6633, 0.0004], ["Si", 0.3333, 0.1654, 0.0001], ["Si", 0.5052, 0.5004, 0.9984], ["Si", 0.6679, 0.8393, 0.9983], ["Si", 0.496, 0.994, 0.0011], ["Si", 0.6656, 0.3266, 0.9996], ["Si", 0.838, 0.6717, 0.9992], ["Si", 0.8358, 0.1704, 0.0017], ["C", 0.167, 0.6684, 0.0139], ["C", 0.3342, 0.0009, 0.0141], ["C", 0.1655, 0.1675, 0.0122], ["C", 0.3372, 0.4997, 0.0132], ["C", 0.4982, 0.8297, 0.0133], ["C", 0.5016, 0.3328, 0.0126], ["C", 0.6687, 0.6702, 0.0116], ["C", 0.8337, 0.0026, 0.0137], ["C", 0.6647, 0.1624, 0.014], ["C", 0.8295, 0.499, 0.0128], ["C", 0.0006, 0.8357, 0.0144], ["C", 0.0021, 0.3378, 0.0138], ["Si", 0.1667, 0.667, 0.0542], ["Si", 0.3335, 0.0003, 0.0543], ["Si", 0.1663, 0.1667, 0.0535], ["Si", 0.3345, 0.5, 0.0538], ["Si", 0.4998, 0.8324, 0.0539], ["Si", 0.5006, 0.3336, 0.0536], ["Si", 0.6669, 0.6675, 0.0531], ["Si", 0.8333, 0.0, 0.054], ["Si", 0.6661, 0.1658, 0.0543], ["Si", 0.8323, 0.4999, 0.0537], ["Si", 0.9998, 0.8337, 0.0543], ["Si", 0.0007, 0.3343, 0.0542], ["C", 0.1667, 0.5, 0.0674], ["C", 0.3333, 0.8333, 0.0674], ["C", 0.1667, 1.0, 0.0674], ["C", 0.3333, 0.3333, 0.0674], ["C", 0.5, 0.6667, 0.0674], ["C", 0.5, 0.1667, 0.0674], ["C", 0.6667, 0.5, 0.0674], ["C", 0.8333, 0.8333, 0.0674], ["C", 0.6667, 1.0, 0.0674], ["C", 0.8333, 0.3333, 0.0674], ["C", 0.0, 0.6667, 0.0674], ["C", 0.0, 0.1667, 0.0674], ["Si", 0.1667, 0.5, 0.1079], ["Si", 0.3333, 0.8333, 0.1079], ["Si", 0.1667, 1.0, 0.1079], ["Si", 0.3333, 0.3333, 0.1079], ["Si", 0.5, 0.6667, 0.1079], ["Si", 0.5, 0.1667, 0.1079], ["Si", 0.6667, 0.5, 0.1079], ["Si", 0.8333, 0.8333, 0.1079], ["Si", 0.6667, 1.0, 0.1079], ["Si", 0.8333, 0.3333, 0.1079], ["Si", 0.0, 0.6667, 0.1079], ["Si", 0.0, 0.1667, 0.1079], ["C", 0.1667, 0.6667, 0.1215], ["C", 0.3333, 0.0, 0.1215], ["C", 0.1667, 0.1667, 0.1215], ["C", 0.3333, 0.5, 0.1215], ["C", 0.5, 0.8333, 0.1215], ["C", 0.5, 0.3333, 0.1215], ["C", 0.6667, 0.6667, 0.1215], ["C", 0.8333, 0.0, 0.1215], ["C", 0.6667, 0.1667, 0.1215], ["C", 0.8333, 0.5, 0.1215], ["C", 0.0, 0.8333, 0.1215], ["C", 0.0, 0.3333, 0.1215], ["Si", 0.1667, 0.6667, 0.1619], ["Si", 0.3333, 0.0, 0.1619], ["Si", 0.1667, 0.1667, 0.1619], ["Si", 0.3333, 0.5, 0.1619], ["Si", 0.5, 0.8333, 0.1619], ["Si", 0.5, 0.3333, 0.1619], ["Si", 0.6667, 0.6667, 0.1619], ["Si", 0.8333, 0.0, 0.1619], ["Si", 0.6667, 0.1667, 0.1619], ["Si", 0.8333, 0.5, 0.1619], ["Si", 0.0, 0.8333, 0.1619], ["Si", 0.0, 0.3333, 0.1619], ["C", 1.0, 0.5, 0.1753], ["C", 0.1667, 0.8333, 0.1753], ["C", 0.0, 0.0, 0.1753], ["C", 0.1667, 0.3333, 0.1753], ["C", 0.3333, 0.6667, 0.1753], ["C", 0.3333, 0.1667, 0.1753], ["C", 0.5, 0.5, 0.1753], ["C", 0.6667, 0.8333, 0.1753], ["C", 0.5, 1.0, 0.1753], ["C", 0.6667, 0.3333, 0.1753], ["C", 0.8333, 0.6667, 0.1753], ["C", 0.8333, 0.1667, 0.1753], ["Si", 1.0, 0.5, 0.2159], ["Si", 0.1667, 0.8333, 0.2159], ["Si", 0.0, 0.0, 0.2159], ["Si", 0.1667, 0.3333, 0.2159], ["Si", 0.3333, 0.6667, 0.2159], ["Si", 0.3333, 0.1667, 0.2159], ["Si", 0.5, 0.5, 0.2159], ["Si", 0.6667, 0.8333, 0.2159], ["Si", 0.5, 1.0, 0.2159], ["Si", 0.6667, 0.3333, 0.2159], ["Si", 0.8333, 0.6667, 0.2159], ["Si", 0.8333, 0.1667, 0.2159], ["C", 0.1667, 0.6667, 0.2294], ["C", 0.3333, 0.0, 0.2294], ["C", 0.1667, 0.1667, 0.2294], ["C", 0.3333, 0.5, 0.2294], ["C", 0.5, 0.8333, 0.2294], ["C", 0.5, 0.3333, 0.2294], ["C", 0.6667, 0.6667, 0.2294], ["C", 0.8333, 0.0, 0.2294], ["C", 0.6667, 0.1667, 0.2294], ["C", 0.8333, 0.5, 0.2294], ["C", 0.0, 0.8333, 0.2294], ["C", 0.0, 0.3333, 0.2294], ["H", 0.1667, 0.6667, 0.2523], ["H", 0.3333, 0.0, 0.2523], ["H", 0.1667, 0.1667, 0.2523], ["H", 0.3333, 0.5, 0.2523], ["H", 0.5, 0.8333, 0.2523], ["H", 0.5, 0.3333, 0.2523], ["H", 0.6667, 0.6667, 0.2523], ["H", 0.8333, 0.0, 0.2523], ["H", 0.6667, 0.1667, 0.2523], ["H", 0.8333, 0.5, 0.2523], ["H", 0.0, 0.8333, 0.2523], ["H", 0.0, 0.3333, 0.2523], ["O", 0.4174, 0.3051, 0.9187], ["O", 0.1239, 0.501, 0.9217], ["O", 0.7445, 0.7277, 0.8626], ["Nb", 0.7052, 0.0475, 0.783], ["Si", 0.3086, 0.6593, 0.6582], ["Si", 0.9923, 0.3299, 0.635], ["O", 0.6521, 0.9962, 0.8218], ["O", 0.904, 0.9063, 0.6757], ["Nb", 0.1841, 0.8224, 0.8292], ["Nb", 0.5484, 0.7265, 0.74], ["Si", 0.8549, 0.9379, 0.7063], ["O", 0.1482, 0.8883, 0.6823], ["O", 0.996, 0.5136, 0.9662], ["O", 0.1625, 0.7315, 0.7318], ["O", 0.524, 0.5269, 0.6197], ["O", 0.8859, 0.8527, 0.9161], ["O", 0.2627, 0.7378, 0.8553], ["O", 0.3147, 0.6699, 0.6235], ["O", 0.9338, 0.7338, 0.7717], ["Si", 0.4782, 0.5264, 0.6811], ["Si", 0.4822, 0.4715, 0.9289], ["O", 0.5174, 0.9519, 0.8759], ["O", 0.158, 0.6201, 0.6741], ["Nb", 0.7239, 0.0403, 0.8605], ["Nb", 0.8361, 0.9861, 0.9328], ["Nb", 0.0139, 0.8535, 0.6509], ["O", 0.7133, 0.1273, 0.6734], ["O", 0.3551, 0.7687, 0.9103], ["O", 0.678, 0.8358, 0.7099], ["O", 0.8427, 0.1876, 0.9663], ["O", 0.026, 0.8319, 0.8492], ["O", 0.9787, 0.9842, 0.9647], ["Si", 0.6297, 0.7137, 0.8868], ["Si", 0.9917, 0.5214, 0.9313], ["Nb", 0.8585, 0.3597, 0.7581], ["O", 0.8523, 0.1864, 0.6215], ["O", 0.6958, 0.6612, 0.7504], ["O", 0.9022, 0.1073, 0.7066], ["Si", 0.8621, 0.2186, 0.6922], ["Nb", 0.4891, 0.9494, 0.9263], ["O", 0.8863, 0.0037, 0.8583], ["O", 0.6759, 0.8668, 0.964], ["O", 0.4692, 0.3775, 0.6701], ["O", 0.1432, 0.8341, 0.6227], ["O", 0.3453, 0.5357, 0.6669], ["O", 0.6429, 0.8094, 0.7791], ["O", 0.592, 0.9394, 0.7457], ["O", 0.3373, 0.1608, 0.9655], ["O", 0.5168, 0.4932, 0.9633], ["Si", 0.3273, 0.1424, 0.9312], ["O", 0.6663, 0.2956, 0.9645], ["O", 0.6326, 0.6529, 0.6676], ["O", 0.6548, 0.8154, 0.6216], ["O", 0.4808, 0.9704, 0.9659], ["O", 0.4326, 0.1323, 0.661], ["O", 0.3579, 0.9384, 0.7595], ["Si", 0.5038, 0.0278, 0.7409], ["O", 0.3572, 0.5087, 0.9229], ["O", 0.6903, 0.0994, 0.9245], ["O", 0.8449, 0.3095, 0.7176], ["O", 0.8336, 0.246, 0.7918], ["O", 0.3142, 0.9982, 0.8263], ["O", 0.0053, 0.9888, 0.6223], ["O", 0.0116, 0.6704, 0.9184], ["Nb", 0.0197, 0.8298, 0.9381], ["O", 0.1734, 0.3592, 0.9648], ["O", 0.3366, 0.2176, 0.6212], ["O", 0.9578, 0.1468, 0.9172], ["Si", 0.2574, 0.7607, 0.7608], ["O", 0.6218, 0.1606, 0.7607], ["O", 0.0383, 0.4905, 0.7616], ["O", 0.8714, 0.864, 0.8128], ["O", 0.984, 0.3218, 0.6692], ["O", 0.1633, 0.8455, 0.9666], ["Si", 0.8882, 0.8593, 0.8472], ["O", 0.8656, 0.692, 0.9648], ["O", 0.168, 0.0175, 0.9223], ["O", 0.8838, 0.6116, 0.718], ["O", 0.8126, 0.6935, 0.6214], ["O", 0.4786, 0.6831, 0.8707], ["O", 0.7959, 0.2205, 0.8647], ["O", 0.8428, 0.3786, 0.9224], ["Si", 0.8212, 0.6136, 0.7491], ["O", 0.5125, 1.0, 0.6246], ["O", 0.1389, 0.3371, 0.6222], ["O", 0.3629, 0.6908, 0.7541], ["Nb", 0.0645, 0.6976, 0.6965], ["O", 0.3142, 0.6455, 0.9654], ["O", 0.4722, 0.556, 0.7151], ["Si", 0.4707, 0.2783, 0.6439], ["Nb", 0.8421, 0.8528, 0.7731], ["O", 0.4282, 0.8152, 0.6713], ["O", 0.928, 0.9089, 0.7338], ["Si", 0.2385, 0.5031, 0.9441], ["O", 0.7506, 0.4549, 0.763], ["O", 0.4814, 0.0421, 0.7078], ["O", 0.1877, 0.7371, 0.7929], ["O", 0.9896, 0.4725, 0.6224], ["O", 0.6122, 0.5868, 0.9087], ["O", 0.9312, 0.6651, 0.6643], ["O", 0.8755, 0.0518, 0.7721], ["Nb", 0.5158, 0.0189, 0.6671], ["Si", 0.3977, 0.7763, 0.8759], ["O", 0.6727, 0.8722, 0.9026], ["Si", 0.7611, 0.247, 0.9444], ["Si", 0.6575, 0.6742, 0.6339], ["O", 0.6211, 0.3301, 0.6247], ["O", 0.4218, 0.071, 0.9184]]}, "structure_after_r2scan": {"lattice_angstrom": [[9.228, 5.328, 0.0], [-9.228, 5.328, 0.0], [0.0, 0.0, 46.65]], "sites_fractional": [["Si", 0.9971, 0.4964, 0.5876], ["Si", 0.1636, 0.8329, 0.5877], ["Si", 0.9998, 0.9974, 0.5882], ["Si", 0.162, 0.3321, 0.587], ["Si", 0.3289, 0.6655, 0.5883], ["Si", 0.3318, 0.1721, 0.5875], ["Si", 0.5005, 0.5025, 0.5849], ["Si", 0.6636, 0.8332, 0.5864], ["Si", 0.5008, 0.9993, 0.5898], ["Si", 0.658, 0.332, 0.5891], ["Si", 0.8311, 0.6705, 0.5857], ["Si", 0.8332, 0.1678, 0.5866], ["C", 0.1635, 0.6655, 0.5746], ["C", 0.3335, 0.0021, 0.576], ["C", 0.1639, 0.1664, 0.5744], ["C", 0.3306, 0.4997, 0.5745], ["C", 0.4963, 0.8325, 0.5747], ["C", 0.4981, 0.3345, 0.573], ["C", 0.6659, 0.669, 0.5719], ["C", 0.8322, 0.9996, 0.5746], ["C", 0.6644, 0.1677, 0.5753], ["C", 0.8293, 0.4993, 0.576], ["C", 0.9989, 0.8328, 0.5731], ["C", 0.9981, 0.3334, 0.5724], ["Si", 0.166, 0.6662, 0.5339], ["Si", 0.3337, 0.0004, 0.5344], ["Si", 0.1659, 0.1664, 0.5337], ["Si", 0.3324, 0.4998, 0.5336], ["Si", 0.499, 0.8332, 0.5339], ["Si", 0.4998, 0.3332, 0.5332], ["Si", 0.6668, 0.6673, 0.5325], ["Si", 0.8334, 0.9998, 0.5338], ["Si", 0.6658, 0.1669, 0.5342], ["Si", 0.8324, 0.4993, 0.5341], ["Si", 0.9998, 0.8333, 0.5332], ["Si", 0.9998, 0.3334, 0.533], ["C", 0.1667, 0.5, 0.5201], ["C", 0.3333, 0.8333, 0.5201], ["C", 0.1667, 1.0, 0.5201], ["C", 0.3333, 0.3333, 0.5201], ["C", 0.5, 0.6667, 0.5201], ["C", 0.5, 0.1667, 0.5201], ["C", 0.6667, 0.5, 0.5201], ["C", 0.8333, 0.8333, 0.5201], ["C", 0.6667, 1.0, 0.5201], ["C", 0.8333, 0.3333, 0.5201], ["C", 0.0, 0.6667, 0.5201], ["C", 0.0, 0.1667, 0.5201], ["Si", 0.1667, 0.5, 0.4795], ["Si", 0.3333, 0.8333, 0.4795], ["Si", 0.1667, 1.0, 0.4795], ["Si", 0.3333, 0.3333, 0.4795], ["Si", 0.5, 0.6667, 0.4795], ["Si", 0.5, 0.1667, 0.4795], ["Si", 0.6667, 0.5, 0.4795], ["Si", 0.8333, 0.8333, 0.4795], ["Si", 0.6667, 1.0, 0.4795], ["Si", 0.8333, 0.3333, 0.4795], ["Si", 0.0, 0.6667, 0.4795], ["Si", 0.0, 0.1667, 0.4795], ["C", 0.1667, 0.6667, 0.466], ["C", 0.3333, 0.0, 0.466], ["C", 0.1667, 0.1667, 0.466], ["C", 0.3333, 0.5, 0.466], ["C", 0.5, 0.8333, 0.466], ["C", 0.5, 0.3333, 0.466], ["C", 0.6667, 0.6667, 0.466], ["C", 0.8333, 0.0, 0.466], ["C", 0.6667, 0.1667, 0.466], ["C", 0.8333, 0.5, 0.466], ["C", 0.0, 0.8333, 0.466], ["C", 0.0, 0.3333, 0.466], ["Si", 0.1667, 0.6667, 0.4255], ["Si", 0.3333, 0.0, 0.4255], ["Si", 0.1667, 0.1667, 0.4255], ["Si", 0.3333, 0.5, 0.4255], ["Si", 0.5, 0.8333, 0.4255], ["Si", 0.5, 0.3333, 0.4255], ["Si", 0.6667, 0.6667, 0.4255], ["Si", 0.8333, 0.0, 0.4255], ["Si", 0.6667, 0.1667, 0.4255], ["Si", 0.8333, 0.5, 0.4255], ["Si", 0.0, 0.8333, 0.4255], ["Si", 0.0, 0.3333, 0.4255], ["C", 1.0, 0.5, 0.4121], ["C", 0.1667, 0.8333, 0.4121], ["C", 0.0, 0.0, 0.4121], ["C", 0.1667, 0.3333, 0.4121], ["C", 0.3333, 0.6667, 0.4121], ["C", 0.3333, 0.1667, 0.4121], ["C", 0.5, 0.5, 0.4121], ["C", 0.6667, 0.8333, 0.4121], ["C", 0.5, 1.0, 0.4121], ["C", 0.6667, 0.3333, 0.4121], ["C", 0.8333, 0.6667, 0.4121], ["C", 0.8333, 0.1667, 0.4121], ["Si", 1.0, 0.5, 0.3716], ["Si", 0.1667, 0.8333, 0.3716], ["Si", 0.0, 0.0, 0.3716], ["Si", 0.1667, 0.3333, 0.3716], ["Si", 0.3333, 0.6667, 0.3716], ["Si", 0.3333, 0.1667, 0.3716], ["Si", 0.5, 0.5, 0.3716], ["Si", 0.6667, 0.8333, 0.3716], ["Si", 0.5, 1.0, 0.3716], ["Si", 0.6667, 0.3333, 0.3716], ["Si", 0.8333, 0.6667, 0.3716], ["Si", 0.8333, 0.1667, 0.3716], ["C", 0.1667, 0.6667, 0.358], ["C", 0.3333, 0.0, 0.358], ["C", 0.1667, 0.1667, 0.358], ["C", 0.3333, 0.5, 0.358], ["C", 0.5, 0.8333, 0.358], ["C", 0.5, 0.3333, 0.358], ["C", 0.6667, 0.6667, 0.358], ["C", 0.8333, 0.0, 0.358], ["C", 0.6667, 0.1667, 0.358], ["C", 0.8333, 0.5, 0.358], ["C", 0.0, 0.8333, 0.358], ["C", 0.0, 0.3333, 0.358], ["H", 0.1667, 0.6667, 0.3351], ["H", 0.3333, 0.0, 0.3351], ["H", 0.1667, 0.1667, 0.3351], ["H", 0.3333, 0.5, 0.3351], ["H", 0.5, 0.8333, 0.3351], ["H", 0.5, 0.3333, 0.3351], ["H", 0.6667, 0.6667, 0.3351], ["H", 0.8333, 0.0, 0.3351], ["H", 0.6667, 0.1667, 0.3351], ["H", 0.8333, 0.5, 0.3351], ["H", 0.0, 0.8333, 0.3351], ["H", 0.0, 0.3333, 0.3351], ["Si", 0.0006, 0.503, 0.0009], ["Si", 0.1684, 0.835, 0.0014], ["Si", 0.9983, 0.9977, 0.0], ["Si", 0.1701, 0.3366, 0.9998], ["Si", 0.3322, 0.6622, 0.0004], ["Si", 0.3349, 0.1643, 0.0], ["Si", 0.5063, 0.499, 0.9987], ["Si", 0.6685, 0.8383, 0.9981], ["Si", 0.497, 0.9935, 0.0012], ["Si", 0.6672, 0.3258, 0.9995], ["Si", 0.8393, 0.6706, 0.9992], ["Si", 0.8373, 0.1693, 0.0018], ["C", 0.1682, 0.6671, 0.0138], ["C", 0.3352, 0.0003, 0.0143], ["C", 0.1674, 0.1668, 0.0121], ["C", 0.3387, 0.499, 0.0133], ["C", 0.4992, 0.8291, 0.0133], ["C", 0.5028, 0.3316, 0.0125], ["C", 0.6697, 0.6694, 0.0115], ["C", 0.8348, 0.0015, 0.0136], ["C", 0.6662, 0.1618, 0.0139], ["C", 0.831, 0.4981, 0.0128], ["C", 0.0019, 0.8348, 0.0145], ["C", 0.0035, 0.3367, 0.0138], ["Si", 0.1669, 0.6667, 0.0541], ["Si", 0.3336, 0.0001, 0.0543], ["Si", 0.1666, 0.1666, 0.0535], ["Si", 0.3348, 0.4999, 0.0537], ["Si", 0.4999, 0.8321, 0.0538], ["Si", 0.5008, 0.3332, 0.0535], ["Si", 0.6671, 0.6674, 0.053], ["Si", 0.8333, 0.9998, 0.0539], ["Si", 0.6662, 0.1655, 0.0542], ["Si", 0.8323, 0.4996, 0.0536], ["Si", 0.0, 0.8336, 0.0542], ["Si", 0.0009, 0.3341, 0.0541], ["C", 0.1667, 0.5, 0.0674], ["C", 0.3333, 0.8333, 0.0674], ["C", 0.1667, 1.0, 0.0674], ["C", 0.3333, 0.3333, 0.0674], ["C", 0.5, 0.6667, 0.0674], ["C", 0.5, 0.1667, 0.0674], ["C", 0.6667, 0.5, 0.0674], ["C", 0.8333, 0.8333, 0.0674], ["C", 0.6667, 1.0, 0.0674], ["C", 0.8333, 0.3333, 0.0674], ["C", 0.0, 0.6667, 0.0674], ["C", 0.0, 0.1667, 0.0674], ["Si", 0.1667, 0.5, 0.1079], ["Si", 0.3333, 0.8333, 0.1079], ["Si", 0.1667, 1.0, 0.1079], ["Si", 0.3333, 0.3333, 0.1079], ["Si", 0.5, 0.6667, 0.1079], ["Si", 0.5, 0.1667, 0.1079], ["Si", 0.6667, 0.5, 0.1079], ["Si", 0.8333, 0.8333, 0.1079], ["Si", 0.6667, 1.0, 0.1079], ["Si", 0.8333, 0.3333, 0.1079], ["Si", 0.0, 0.6667, 0.1079], ["Si", 0.0, 0.1667, 0.1079], ["C", 0.1667, 0.6667, 0.1215], ["C", 0.3333, 0.0, 0.1215], ["C", 0.1667, 0.1667, 0.1215], ["C", 0.3333, 0.5, 0.1215], ["C", 0.5, 0.8333, 0.1215], ["C", 0.5, 0.3333, 0.1215], ["C", 0.6667, 0.6667, 0.1215], ["C", 0.8333, 0.0, 0.1215], ["C", 0.6667, 0.1667, 0.1215], ["C", 0.8333, 0.5, 0.1215], ["C", 0.0, 0.8333, 0.1215], ["C", 0.0, 0.3333, 0.1215], ["Si", 0.1667, 0.6667, 0.1619], ["Si", 0.3333, 0.0, 0.1619], ["Si", 0.1667, 0.1667, 0.1619], ["Si", 0.3333, 0.5, 0.1619], ["Si", 0.5, 0.8333, 0.1619], ["Si", 0.5, 0.3333, 0.1619], ["Si", 0.6667, 0.6667, 0.1619], ["Si", 0.8333, 0.0, 0.1619], ["Si", 0.6667, 0.1667, 0.1619], ["Si", 0.8333, 0.5, 0.1619], ["Si", 0.0, 0.8333, 0.1619], ["Si", 0.0, 0.3333, 0.1619], ["C", 1.0, 0.5, 0.1753], ["C", 0.1667, 0.8333, 0.1753], ["C", 0.0, 0.0, 0.1753], ["C", 0.1667, 0.3333, 0.1753], ["C", 0.3333, 0.6667, 0.1753], ["C", 0.3333, 0.1667, 0.1753], ["C", 0.5, 0.5, 0.1753], ["C", 0.6667, 0.8333, 0.1753], ["C", 0.5, 1.0, 0.1753], ["C", 0.6667, 0.3333, 0.1753], ["C", 0.8333, 0.6667, 0.1753], ["C", 0.8333, 0.1667, 0.1753], ["Si", 1.0, 0.5, 0.2159], ["Si", 0.1667, 0.8333, 0.2159], ["Si", 0.0, 0.0, 0.2159], ["Si", 0.1667, 0.3333, 0.2159], ["Si", 0.3333, 0.6667, 0.2159], ["Si", 0.3333, 0.1667, 0.2159], ["Si", 0.5, 0.5, 0.2159], ["Si", 0.6667, 0.8333, 0.2159], ["Si", 0.5, 1.0, 0.2159], ["Si", 0.6667, 0.3333, 0.2159], ["Si", 0.8333, 0.6667, 0.2159], ["Si", 0.8333, 0.1667, 0.2159], ["C", 0.1667, 0.6667, 0.2294], ["C", 0.3333, 0.0, 0.2294], ["C", 0.1667, 0.1667, 0.2294], ["C", 0.3333, 0.5, 0.2294], ["C", 0.5, 0.8333, 0.2294], ["C", 0.5, 0.3333, 0.2294], ["C", 0.6667, 0.6667, 0.2294], ["C", 0.8333, 0.0, 0.2294], ["C", 0.6667, 0.1667, 0.2294], ["C", 0.8333, 0.5, 0.2294], ["C", 0.0, 0.8333, 0.2294], ["C", 0.0, 0.3333, 0.2294], ["H", 0.1667, 0.6667, 0.2523], ["H", 0.3333, 0.0, 0.2523], ["H", 0.1667, 0.1667, 0.2523], ["H", 0.3333, 0.5, 0.2523], ["H", 0.5, 0.8333, 0.2523], ["H", 0.5, 0.3333, 0.2523], ["H", 0.6667, 0.6667, 0.2523], ["H", 0.8333, 0.0, 0.2523], ["H", 0.6667, 0.1667, 0.2523], ["H", 0.8333, 0.5, 0.2523], ["H", 0.0, 0.8333, 0.2523], ["H", 0.0, 0.3333, 0.2523], ["O", 0.4219, 0.3018, 0.9189], ["O", 0.1287, 0.4976, 0.9218], ["O", 0.7608, 0.7163, 0.8631], ["Nb", 0.7158, 0.0252, 0.7838], ["Si", 0.3147, 0.6493, 0.6576], ["Si", 0.9942, 0.325, 0.635], ["O", 0.6661, 0.9753, 0.8225], ["O", 0.9067, 0.8908, 0.6755], ["Nb", 0.1955, 0.8023, 0.8287], ["Nb", 0.5587, 0.7091, 0.741], ["Si", 0.8697, 0.9251, 0.707], ["O", 0.1542, 0.8773, 0.6818], ["O", 0.9975, 0.5092, 0.9661], ["O", 0.1708, 0.7126, 0.7309], ["O", 0.5281, 0.5241, 0.6197], ["O", 0.8919, 0.8502, 0.9167], ["O", 0.278, 0.7238, 0.8551], ["O", 0.3184, 0.6618, 0.6232], ["O", 0.947, 0.7127, 0.7705], ["Si", 0.4863, 0.519, 0.6809], ["Si", 0.4871, 0.4682, 0.9293], ["O", 0.5305, 0.9459, 0.8758], ["O", 0.1629, 0.6082, 0.6731], ["Nb", 0.7408, 0.0246, 0.8613], ["Nb", 0.8423, 0.9849, 0.9334], ["Nb", 0.0186, 0.8429, 0.6503], ["O", 0.7248, 0.0992, 0.6736], ["O", 0.3671, 0.764, 0.91], ["O", 0.6938, 0.8251, 0.7124], ["O", 0.8451, 0.1847, 0.9662], ["O", 0.0418, 0.818, 0.8491], ["O", 0.9823, 0.9836, 0.9648], ["Si", 0.647, 0.7087, 0.8869], ["Si", 0.9956, 0.5164, 0.9313], ["Nb", 0.8675, 0.3368, 0.7585], ["O", 0.8534, 0.1838, 0.6214], ["O", 0.7083, 0.6415, 0.7503], ["O", 0.9242, 0.0965, 0.7066], ["Si", 0.8718, 0.1993, 0.6923], ["Nb", 0.4918, 0.9463, 0.9266], ["O", 0.905, 0.9914, 0.857], ["O", 0.6762, 0.8661, 0.9636], ["O", 0.4787, 0.3721, 0.6697], ["O", 0.1477, 0.8267, 0.6224], ["O", 0.352, 0.5269, 0.6669], ["O", 0.6554, 0.7874, 0.7795], ["O", 0.5972, 0.9183, 0.7473], ["O", 0.3406, 0.1575, 0.9655], ["O", 0.5192, 0.4905, 0.9636], ["Si", 0.3303, 0.1385, 0.9312], ["O", 0.6697, 0.2945, 0.9644], ["O", 0.6382, 0.6492, 0.6675], ["O", 0.6577, 0.8117, 0.6217], ["O", 0.4813, 0.9706, 0.9659], ["O", 0.4531, 0.1322, 0.6631], ["O", 0.3626, 0.9184, 0.7592], ["Si", 0.5123, 0.0098, 0.742], ["O", 0.3629, 0.5062, 0.9228], ["O", 0.6915, 0.0955, 0.9247], ["O", 0.8444, 0.2801, 0.7184], ["O", 0.8484, 0.2234, 0.7918], ["O", 0.3268, 0.9767, 0.8246], ["O", 0.0092, 0.9821, 0.6226], ["O", 0.0154, 0.6656, 0.9184], ["Nb", 0.0231, 0.8247, 0.9384], ["O", 0.1783, 0.3573, 0.9648], ["O", 0.3426, 0.2045, 0.6221], ["O", 0.9595, 0.1435, 0.9166], ["Si", 0.2639, 0.7403, 0.7603], ["O", 0.6297, 0.1391, 0.7626], ["O", 0.0472, 0.4704, 0.7604], ["O", 0.8827, 0.8408, 0.8123], ["O", 0.9868, 0.3115, 0.6693], ["O", 0.1666, 0.8436, 0.9667], ["Si", 0.9041, 0.8445, 0.8467], ["O", 0.8681, 0.6902, 0.9648], ["O", 0.1708, 0.0147, 0.9223], ["O", 0.8899, 0.587, 0.7173], ["O", 0.8161, 0.6893, 0.6215], ["O", 0.497, 0.6792, 0.8707], ["O", 0.8148, 0.2052, 0.8648], ["O", 0.8472, 0.3733, 0.9221], ["Si", 0.8309, 0.59, 0.7487], ["O", 0.5166, 0.9961, 0.6247], ["O", 0.1401, 0.3314, 0.6221], ["O", 0.371, 0.6711, 0.7543], ["Nb", 0.0714, 0.6859, 0.6959], ["O", 0.3181, 0.6436, 0.9652], ["O", 0.4835, 0.5441, 0.715], ["Si", 0.4794, 0.2698, 0.6442], ["Nb", 0.8556, 0.8316, 0.7725], ["O", 0.4343, 0.8049, 0.6708], ["O", 0.9454, 0.8908, 0.7333], ["Si", 0.2443, 0.501, 0.9441], ["O", 0.7608, 0.4335, 0.7635], ["O", 0.4967, 0.0272, 0.7086], ["O", 0.1958, 0.7142, 0.7926], ["O", 0.9927, 0.4683, 0.6225], ["O", 0.6215, 0.5834, 0.9098], ["O", 0.9381, 0.6539, 0.6638], ["O", 0.8841, 0.0286, 0.7712], ["Nb", 0.5272, 0.0089, 0.6672], ["Si", 0.4141, 0.7708, 0.8759], ["O", 0.6917, 0.8719, 0.9008], ["Si", 0.7633, 0.2438, 0.9446], ["Si", 0.6611, 0.6711, 0.6338], ["O", 0.6271, 0.3258, 0.6243], ["O", 0.4225, 0.0651, 0.9177]]}, "definitions": "The barrier for holes is the channel's valence edge less the insulator's, and that for electrons is the insulator's conduction edge less the channel's. By our own rule, the glass's valence edge passes over one filled level for every 20 anions, which in oxides usually puts it 0.2 to 0.7 eV under the highest, and with nitrogen can put it further. Its conduction edge passes over up to as many empty levels that are spread over fewer than ten atoms.", "run_times": ["r²SCAN and HSE06 on the channel's crystal (8 atoms): 8 s on 16 vCPUs (Intel Xeon).", "melt, quench and vibrations of the glass with PET-MAD, 6 runs (112 atoms): 2,250 to 2,415 s each on 4 vCPUs (AMD EPYC).", "r²SCAN relaxation of the glass in the DFT code, 6 runs (112 atoms): 151 to 645 s each on 16 vCPUs (AMD EPYC, Intel Xeon).", "levels of the glass in the DFT code, once with HSE06 and twice with dielectric-dependent PBE0, 6 runs (112 atoms): 336 to 1,456 s each on 16 vCPUs (AMD EPYC, Intel Xeon).", "melt and quench of the insulator on the channel with PET-MAD, 10 runs (276 atoms): 1,371 to 2,962 s each on 16 vCPUs (AMD EPYC).", "r²SCAN relaxation of the stack in the DFT code, 10 runs (372 atoms): 212 to 426 s each on 16 vCPUs (Intel Xeon)."]}